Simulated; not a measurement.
{"formula": "LiErSe2", "space_group": "R-3m", "property": "infrared spectrum", "method": {"name": "r²SCAN, from the harmonic vibrations at Γ and the Born charges", "program": "our DFT code", "known_error": "In our tests of r²SCAN on 200 measured infrared and Raman lines of 41 crystals, half of the frequencies were within 1.6% and nine in ten within 7%, soft ones worst, but no intensity was compared with a measurement; none of those tests used our PAW files with 4f in the core."}, "notes": ["By symmetry, the optical modes are A1g + Eg, seen in Raman spectra alone; and 2A2u + 2Eu, seen in infrared spectra alone.", "Only a few kinds of bond are examined in naming a mode's motion, so it may also stretch others.", "The lines are at their harmonic, transverse frequencies. Stability away from Γ wasn't calculated. Intensities are areas, averaged over directions and for a mole of the formula as it's written. A relative one has the largest as 100, and is null where symmetry forbids the line. Brackets give the direction of the field that is absorbed. Only the main shares of the kinetic energy are given.", "The remaining notes are on the crystal's structure and ground state.", "Er is calculated as trivalent, with its 4f electrons held in the core, so their moment and levels are left out. Its PAW file is pslibrary's, regenerated with an added f projector that was set by agreement with VASP.", "The gap in r²SCAN is usually too narrow, but the 4f levels that are left out, above all Pr's and Tb's, can really lie inside a wide gap, and make the real one narrower still."], "caution": "The crystal's structure or ground state is in some doubt; see the notes after the results.", "structure": {"cell": {"a": 4.019, "c": 19.422}, "sites": [["Li", "3a", 0, 0, 0], ["Er", "3b", 0, 0, 0.5], ["Se", "6c", 0, 0, 0.2498]], "relaxed_in": "r²SCAN", "starting_structure": "a calculated one from the Materials Project"}, "values": {"infrared_active_lines": 4, "strongest_line_cm-1": 154, "its_intensity_km_per_mol": 809, "total_intensity_km_per_mol": 1562, "highest_polar_longitudinal_frequency_cm-1": 319, "lines": [{"frequency_cm-1": 119, "symmetry": "Eu (⊥ c)", "relative_intensity": 24, "raman_active": false, "kinetic_energy": "Er 47%, Se 39%", "motion": "stretches Er–Se"}, {"frequency_cm-1": 132, "symmetry": "Eg", "relative_intensity": null, "raman_active": true, "kinetic_energy": "Se 100%"}, {"frequency_cm-1": 148, "symmetry": "A2u (∥ c)", "relative_intensity": 46, "raman_active": false, "kinetic_energy": "Se 47%, Er 33%, Li 21%", "motion": "stretches Er–Se"}, {"frequency_cm-1": 154, "symmetry": "Eu (⊥ c)", "relative_intensity": 100, "raman_active": false, "kinetic_energy": "Li 84%"}, {"frequency_cm-1": 174, "symmetry": "A1g", "relative_intensity": null, "raman_active": true, "kinetic_energy": "Se 100%"}, {"frequency_cm-1": 252, "symmetry": "A2u (∥ c)", "relative_intensity": 23, "raman_active": false, "kinetic_energy": "Li 77%, Er 17%"}]}, "ground_state": {"method": "r²SCAN", "program": "our DFT code", "energy_above_hull_meV_per_atom": 0, "magnetic_order_without_4f_moments": "none"}, "notes_on_the_results": {"notes": ["The Born charges, as means over directions and each element's atoms, are 1.42 for Li, 3.53 for Er and −2.47 for Se. A line's dipole needn't follow from the mean Born charges, since their principal values run from 2.24 to 4.18 for Er.", "The remaining notes are on the crystal's structure and ground state.", "Learned potentials relaxed some other structures of this formula and put them higher, and DFT didn't calculate them, so one may still be lower."]}, "run_times": {"this_property": ["Our DFT code, r²SCAN DFPT Γ-point phonons, permittivity and Born charges with their ground state (4 atoms, 108 k-points, 864-point k-mesh for the field's response in a reduced basis, 1,176-point k-mesh for the sum of the electric susceptibility): 4.2 min on 4 vCPUs (AMD EPYC)."]}}